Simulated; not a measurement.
{"formula": "CdSb", "space_group": "Pbca", "property": "the band gap in LAK, TASK, mTASK or HLE17, semilocal stand-ins for a hybrid", "method": {"name": "a meta-GGA made for gaps, starting from the crystal as relaxed in r²SCAN+rVV10", "program": "VASP 6.6.1", "settings": {"functional": "HLE17"}, "run_in": "HLE17", "in_general": "Each meta-GGA is self-consistent on the ground state's structure and magnetic order, without spin–orbit coupling. In our tests against measured gaps, mean errors for s–p semiconductors and wide-gap insulators were: TASK +0.1 and −0.5 eV, mTASK +0.4 and +0.5, LAK −0.2 and −2.4, HLE17 −0.3 and −1.7, and r²SCAN −0.6 and −2.5. All were low for oxides with empty d shells, and TASK averaged −0.7 in oxides and fluorides. VASP gives the levels, and our own scripts find the band edges. Any check in GPAW calls Libxc through a wrapper of our own for LAK and HLE17, and makes some of its PAW files afresh.", "caveats": ["HLE17's authors scaled its exchange and correlation empirically, partly to match semiconductors' measured band gaps, and this crystal may have been among those used."]}, "values": {"band_gap_in_HLE17_in_eV": 0.37, "excess_of_the_least_direct_gap_over_the_band_gap_in_HLE17_in_eV": 0.14}, "structure": {"cell": {"a": 6.495, "b": 8.283, "c": 8.573}, "sites": [["Cd", "8c", 0.0457, 0.1207, 0.1334], ["Sb", "8c", 0.1398, 0.574, 0.8966]], "relaxed_in": "r²SCAN+rVV10", "starting_structure": "a measured one from the Crystallography Open Database"}, "notes_on_the_results": {"notes": ["Band gap in HLE17, by VASP, on the structure that r²SCAN+rVV10 gave: 0.37 eV, indirect, from a point near k = (0.43, 0, 0) to a point near k = (0, 0, 0.34). The least direct gap is 0.52 eV, at a point near k = (0.47, 0, 0). Here k is in the reciprocal axes of the conventional cell.", "Band gap in r²SCAN+rVV10 itself, by our DFT code in the ground state: 0.33 eV, indirect, from a point near k = (0.43, 0, 0) to a point near k = (0.28, 0.23, 0.13)."]}, "run_times": {"this_calculation": ["VASP, HLE17 ground state and band-edge search (16 atoms, 54 k-points): 14 min on 16 vCPUs (Intel Xeon)."]}}